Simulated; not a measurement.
{"formula": "NiCrO4", "space_group": "C2/m", "property": "Bader charges", "method": {"name": "r²SCAN+U (U = 2.4 eV on Ni and 1 eV on Cr), with Bader's analysis of the density", "program": "our DFT code", "known_error": "In our tests on over 100 crystals, our DFT code's and VASP's mean charges of an element differed by 0.01 e in the median, and by about 0.3 e at most, in perchlorates, where our DFT code's match a calculation with all the electrons."}, "notes": ["Sites are numbered by element in the order of the structure's list, and are given only where an element's atoms differ by 0.05 e or more.", "A Bader charge is not an oxidation state: in a salt it's usually smaller, and in an alloy it also counts how the atoms share the space.", "Our own script averages the atoms' charges, and gives any maximum of the density on a bond between two like atoms of a non-metal or metalloid to those atoms.", "The remaining notes are on the crystal's structure and ground state.", "In our tests on oxides of divalent Mn or Ni, the gap in r²SCAN with a U was mostly too narrow, by up to 1.8 eV.", "r²SCAN+U can choose the wrong magnetic order, or give one to a crystal that really has none."], "structure": {"cell": {"a": 9.794, "b": 8.976, "c": 6.688, "beta": 104.53}, "sites": [["Ni", "4g", 0, 0.1782, 0], ["Ni", "4i", 0.2031, 0, 0.361], ["Cr", "4h", 0, 0.2553, 0.5], ["Cr", "4i", 0.2767, 0, 0.9094], ["O", "4i", 0.1418, 0, 0.037], ["O", "4i", 0.2151, 0, 0.6617], ["O", "8j", 0.0441, 0.1542, 0.3137], ["O", "8j", 0.1348, 0.349, 0.0212], ["O", "8j", 0.1363, 0.3536, 0.6071]], "relaxed_in": "r²SCAN+U (U = 2.4 eV on Ni and 1 eV on Cr)", "starting_structure": "a guess, made by putting other elements into another crystal's structure, and relaxing or resizing it with learned potentials"}, "values": {"mean_charges_e": {"Ni": 1.45, "Cr": 2.22, "O": -0.92}, "charges_of_unlike_sites_e": {"O1": -1.09, "O2": -0.88, "O3": -0.99, "O4": -0.85, "O5": -0.85}, "mean_basin_volumes_Å3": {"Ni": 8.7, "Cr": 7.2, "O": 13.8}}, "ground_state": {"method": "r²SCAN+U", "program": "our DFT code", "energy_above_hull_meV_per_atom": 20, "magnetic_order": "ferromagnetic"}, "notes_on_the_results": {"notes": ["The remaining notes are on the crystal's structure and ground state.", "The crystal lies 20 meV per atom above another structure of this formula, a measured one (COD 1008082) in space group Cmcm."]}, "run_times": {"this_property": ["Our DFT code, r²SCAN+U single point with Bader charges (24 atoms, 144 k-points, spin-polarised): 64 s on 16 vCPUs (Intel Xeon)."]}}